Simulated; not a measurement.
{"formula": "Nd2MgTiO6", "space_group": "P2_1/c", "property": "lattice thermal conductivity", "of": {"temperature_K": 600}, "method": {"name": "the phonons' Boltzmann equation with three-phonon, four-phonon and isotope scattering, and wave-like tunnelling between branches, on forces from r²SCAN", "program": "Our DFT code, phono3py 4.13 and FourPhonon 1.3, with our own scripts for the force constants", "known_error": "In our test of r²SCAN near 300 K on 7 crystals with such strongly damped phonons, it was typically a factor of 1.4 from the measured value, and mostly too low."}, "notes": ["The crystal is taken as perfectly ordered, and any mixing of its elements on one kind of site, as in a solid solution, would usually lower the conductivity, and greatly if their masses differ widely.", "The conductivity is a mean over directions, for the perfect lattice as it is at 0 K, whether or not that survives to this temperature.", "The force constants were fitted to the forces in 70 randomly displaced supercells, with Born charges found by perturbation theory in our DFT code with r²SCAN.", "The strongest bonds set the cubic forces' share, which says little of a loosely held atom.", "The carriers' medians are weighted by the heat that each mode carries, and that of the free path needn't be the product of the other two. These medians follow whichever modes still carry the heat, so more scattering can raise them.", "Branches are counted from the lowest at each wavevector.", "The phonons' mesh has 315 wavevectors, and a listed mode's share of the heat is that of all its equivalent wavevectors together. The modes nearest Γ also stand for the longer waves that the mesh misses, so their shares, and those of the lowest frequencies, depend on the mesh.", "Tunnelling between branches is in the conductivity, and is left out of the shares of the heat and of the medians.", "The 4f levels of Nd, which scatter phonons and hold heat in a real crystal, are left out.", "Wavevectors q are in the reciprocal axes of the conventional cell.", "Our tests of these vibrations against measurement had no crystal with a partly filled 4f shell in the core.", "The remaining notes are on the crystal's structure and ground state.", "Nd is calculated as trivalent, with its 4f electrons held in the core, so their moment and levels are left out. Its PAW file is pslibrary's, regenerated with an added f projector that was set by agreement with VASP.", "The gap in r²SCAN is usually too narrow, but the 4f levels that are left out, above all Pr's and Tb's, can really lie inside a wide gap, and make the real one narrower still."], "caution": "Some of these results are doubtful; see the notes after them.", "structure": {"cell": {"a": 5.462, "b": 5.613, "c": 9.507, "beta": 125.05}, "sites": [["Nd", "4e", 0.2374, 0.051, 0.7493], ["Mg", "2a", 0, 0, 0], ["Ti", "2d", 0.5, 0, 0.5], ["O", "4e", 0.1683, 0.1997, 0.4545], ["O", "4e", 0.2527, 0.7137, 0.4516], ["O", "4e", 0.345, 0.0254, 0.2567]], "relaxed_in": "r²SCAN", "starting_structure": "a calculated one from the Open Quantum Materials Database"}, "values": {"conductivity_W_per_m_K": 3.0, "conductivity_by_axis_W_per_m_K": {"a": 3.1, "b": 2.6, "c": 3.2}, "isotopically_pure_conductivity_W_per_m_K": 3.0, "conductivity_in_100_nm_grains_W_per_m_K": 2.3, "conductivity_by_axis_within_one_100_nm_grain_W_per_m_K": {"a": 2.4, "b": 2.0, "c": 2.4}, "frequency_below_which_heat_is_carried_in_100_nm_grains_cm-1": {"50%": 66, "90%": 304}, "percent_of_heat_by_the_lowest_three_branches_in_100_nm_grains": 75, "lattice_thermal_diffusivity_mm2_per_s": 0.92, "isochoric_heat_capacity_MJ_per_m3_K": 3.24, "heat_carriers": {"median_free_path_nm": 34, "median_speed_km_per_s": 3.4, "median_lifetime_ps": 8.2, "percent_of_heat_capacity_that_carries_half_the_heat": 0.29}, "frequency_below_which_heat_is_carried_cm-1": {"50%": 57, "90%": 218}, "percent_of_heat_by_frequency_cm-1": {"0 to 50": 32, "50 to 100": 53, "100 to 150": 4, "150 to 200": 0, "200 to 250": 2, "250 to 300": 1, "300 to 350": 2, "350 to 400": 2, "over 400": 4}, "percent_of_heat_by_branch": {"1": 23, "2": 31, "3": 28, "4": 2, "5": 1, "6": 1, "7 to 60": 14}, "modes_that_carry_the_most_heat": [{"branch": 3, "at": "q = (1/9, 0, −1/5)", "equivalent_wavevectors": 2, "frequency_cm-1": 53, "speed_km_per_s": 6.4, "lifetime_ps": 22, "percent_of_heat": 7.1}, {"branch": 3, "at": "q = (1/9, 0, 0)", "equivalent_wavevectors": 2, "frequency_cm-1": 57, "speed_km_per_s": 6.4, "lifetime_ps": 14, "percent_of_heat": 4.9}, {"branch": 2, "at": "q = (0, 1/7, 0)", "equivalent_wavevectors": 2, "frequency_cm-1": 36, "speed_km_per_s": 4.0, "lifetime_ps": 29, "percent_of_heat": 4.6}, {"branch": 2, "at": "q = (0, 0, 1/5)", "equivalent_wavevectors": 2, "frequency_cm-1": 37, "speed_km_per_s": 4.1, "lifetime_ps": 23, "percent_of_heat": 3.3}, {"branch": 3, "at": "q = (1/9, 1/7, −1/5)", "equivalent_wavevectors": 4, "frequency_cm-1": 73, "speed_km_per_s": 5.5, "lifetime_ps": 6.2, "percent_of_heat": 2.9}, {"branch": 3, "at": "q = (0, 1/7, 1/5)", "equivalent_wavevectors": 4, "frequency_cm-1": 77, "speed_km_per_s": 5.2, "lifetime_ps": 7.1, "percent_of_heat": 2.9}, {"branch": 1, "at": "q = (0, 0, 1/5)", "equivalent_wavevectors": 2, "frequency_cm-1": 34, "speed_km_per_s": 3.8, "lifetime_ps": 22, "percent_of_heat": 2.6}, {"branch": 3, "at": "q = (0, 0, 1/5)", "equivalent_wavevectors": 2, "frequency_cm-1": 56, "speed_km_per_s": 6.1, "lifetime_ps": 8.2, "percent_of_heat": 2.6}], "heat_capacity_weighted_anharmonic_linewidth_percent_of_frequency": 5.7, "cubic_forces_at_classical_thermal_displacements_percent_of_harmonic": 19, "four_phonon_percent_of_heat_carrying_phonons_scattering": 9, "tunnelling_percent_of_conductivity": 24}, "ground_state": {"method": "r²SCAN", "program": "our DFT code", "energy_above_hull_meV_per_atom": 0, "magnetic_order_without_4f_moments": "none"}, "notes_on_the_results": {"notes": ["The conductivity would be 8% higher without four-phonon scattering, and unchanged in the relaxation-time approximation.", "Our own correction for the longest sound waves, which phono3py's mesh samples poorly, gives 16% of the conductivity.", "The grains' walls are taken to scatter every phonon. The conductivity in grains includes 0.71 W/(m K) of tunnelling, which was calculated again with the walls' scattering added to the modes' widths. The values by axis within one grain include tunnelling.", "Tunnelling isn't calculated again for the mean values without four-phonon scattering and with one isotope of each element, but is held at 0.71 W/(m K).", "By the fitted force constants, the lowest optical mode at Γ is 93 cm⁻¹, with 89% of its kinetic energy on Nd; and the lowest mode of the waves that double the cell, at q = (1/2, 1/2, 1/2), is 68 cm⁻¹, with 85% of its kinetic energy on Nd. A mode can be low because its atoms are heavy, so these shares needn't show which atom is held most loosely.", "At 600 K its phonons are strongly damped. Heat then also shifts their frequencies, which is left out, and can change the value by a third or more.", "A separate calculation of its harmonic spectrum, by frozen waves, found no imaginary mode at its own wavevectors."]}, "run_times": {"this_property": ["Drawing of randomly displaced supercells: 2 s on 4 vCPUs (AMD EPYC).", "Our DFT code, r²SCAN single point, 68 runs: from 8 s (80 atoms, 4 k-points) to 29 s (100 atoms, 2×2×2 k-mesh) on 16 vCPUs (AMD EPYC), summing to 17 min.", "Our DFT code, r²SCAN single point, 6 runs (60 atoms, 6 k-points): 22 to 26 s each on 4 vCPUs (AMD EPYC), summing to 2.5 min.", "Our DFT code, r²SCAN DFPT permittivity and Born charges with their ground state (20 atoms, 36 k-points, 144-point k-mesh for the field's response in a reduced basis): 2.0 min on 16 vCPUs (AMD EPYC).", "phono3py and FourPhonon, phonon Boltzmann transport with three-phonon scattering and randomly sampled four-phonon processes, after a fit of force constants to given forces (20 atoms, 315 three-phonon q-points): 7.1 min on 16 vCPUs (AMD EPYC).", "Together these used 7.2 vCPU-hours."]}}